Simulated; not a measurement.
{"formula": "CuI", "space_group": "P6_3mc", "property": "electronic permittivity and Born charges", "method": {"name": "HSE06 perturbation theory, with the ions held, on the structure from r²SCAN+rVV10", "program": "dft", "known_error": "In our tests of HSE06 on 19 crystals without moments, the electronic permittivity was typically 2% from the measured one, and at worst 35% too low."}, "notes": ["The indices and the reflectance, at normal incidence, hold well below the gap and above the vibrations, and the polarisability is by Clausius and Mossotti's relation. A single permittivity is a mean over directions, and the single index and the reflectance follow from the mean electronic permittivity. The principal indices are listed lowest first, and the birefringence is their spread.", "Tensors have x along a and y in the plane of a and b, and a Born tensor is that of the atom at its site's listed position, with a row for each direction of the field.", "The structure's stability wasn't tested in HSE06.", "The values leave out spin–orbit coupling.", "The remaining notes are on the crystal's structure and ground state.", "r²SCAN binds monovalent Cu in halides too weakly against divalent Cu and the metal, by 0.3 to 0.5 eV for each Cu atom in our tests against measurement. So it makes the real CuCl, CuBr and CuI unstable, and halides with less Cu too stable.", "r²SCAN+rVV10 puts Cu's and Ag's filled d levels too high, so such a compound's gap is typically 1 to 2 eV too narrow, and can close.", "With spin–orbit coupling a gap in r²SCAN+rVV10 is usually too narrow, so it needn't be nearer the real one than the gap without."], "caution": "The crystal's structure or ground state is in some doubt; see the notes after the results.", "structure": {"cell": {"a": 4.212, "c": 6.958}, "sites": [["Cu", "2b", "1/3", "2/3", 0], ["I", "2b", "1/3", "2/3", 0.3711]], "relaxed_in": "r²SCAN+rVV10", "starting_structure": "a calculated one from the Materials Project"}, "values": {"electronic_permittivity": 5.07, "refractive_index": 2.25, "principal_refractive_indices": [2.243, 2.243, 2.268], "birefringence": 0.024, "reflectance_below_the_gap": 0.148, "electronic_polarisability_Å3_per_formula_unit": 7.35, "electronic_permittivity_tensor": [[5.03, 0, 0], [0, 5.03, 0], [0, 0, 5.14]], "born_charges_e": [{"site": "Cu", "mean": 0.98, "tensor": [[0.96, 0, 0], [0, 0.96, 0], [0, 0, 1.01]]}, {"site": "I", "mean": -0.98, "tensor": [[-0.96, 0, 0], [0, -0.96, 0], [0, 0, -1.01]]}]}, "measured": ["Measured on CuI (F-43m): electronic permittivity 4.84.", "Measured on CuI (F-43m): electronic permittivity 5.5 (optical dielectric constant).", "Measured on CuI (marshite, F-43m): refractive index 2.346 (at 589 nm, natural crystal).", "Measured on CuI (F-43m): refractive index 2.437 (at 488 nm)."], "ground_state": {"method": "r²SCAN+rVV10", "program": "dft", "energy_above_hull_meV_per_atom": 28, "magnetic_order": "none"}, "notes_on_the_results": {"notes": ["The remaining notes are on the crystal's structure and ground state.", "Another structure of this formula, one from the Materials Project in space group P3m1, lies 14 meV per atom below the crystal."]}, "run_times": {"this_property": ["HSE06 single point (4 atoms, 75 k-points): 8 s on 16 vCPUs (AMD EPYC).", "HSE06 DFPT permittivity and Born charges with their ground state (4 atoms, 75 k-points, 600-point k-mesh for the field's response in a reduced basis, 864-point k-mesh for the sum of the electric susceptibility, 18-point k-mesh for the exact exchange in that response): 4.4 min on 16 vCPUs (AMD EPYC).", "Together these used 73 vCPU-minutes."]}}